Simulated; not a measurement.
{"formula": "PrLuSe3", "space_group": "Cmcm", "property": "relaxed structure and ground state", "method": {"name": "r²SCANh", "program": "our DFT code", "in_general": "The crystal is relaxed with density functional theory in our DFT code, a plane-wave PAW code, using r²SCANh, a hybrid of r²SCAN with a tenth of exact exchange, with spin. DFT starts from a learned potential's guess (PET-MAD or PET-OMat) where that lies near the starting structure, and from the starting structure too where the guess goes far. A few collinear magnetic orders are tried wherever a moment survives, and the relaxation keeps the starting symmetry unless such an order lowers it. All this is at 0 K, for perfectly ordered crystals, without zero-point energy, spin–orbit coupling, a Hubbard U or long-range dispersion forces. Here r²SCAN relaxes each crystal first and searches its magnetic orders. r²SCANh then relaxes it again on a coarser k-mesh, and its energy is corrected to the usual mesh by the change that r²SCAN shows between the two. That leaves an error of about 2 meV per atom in an insulator, and up to 20 in a metal. Where both functionals give a crystal no moments and a gap of over 0.15 eV, and r²SCAN shows that the coarser mesh displaces its structure, that is corrected in the same way.", "caveats": ["Holding 4f in the core can leave false steps in formation energy against La and Lu, which keep it in the valence. We haven't measured them in r²SCANh. A frozen 4f shell overstates the lanthanides' contraction. In our r²SCAN tests against measured cells, insulators' volumes were typically 2% too large with Pr or Nd and 1 to 2% too small with Dy to Tm, against 0.5% too large with Y, La or Lu.", "Our PAW files hold the 4f electrons of Pr in the core, as those of a trivalent ion, so its 4f moments and levels are left out unless a method treats that shell by name."]}, "notes": ["Pr is calculated as trivalent, with its 4f electrons held in the core, so their moment and levels are left out. Its PAW file is pslibrary's, regenerated by Quantum ESPRESSO 7.5's atomic code with an added f projector that was set by agreement with VASP.", "Holding 4f in the core can leave false steps in formation energy against La and Lu, which keep it in the valence. We haven't measured them in r²SCANh. A frozen 4f shell overstates the lanthanides' contraction. In our r²SCAN tests against measured cells, insulators' volumes were typically 2% too large with Pr or Nd and 1 to 2% too small with Dy to Tm, against 0.5% too large with Y, La or Lu."], "values": {"volume_Å3_per_atom": 26.36, "density_g_per_cm3": 6.97, "formation_energy_eV_per_atom": -2.233, "band_gap_eV": 1.25, "least_direct_gap_eV": 1.72, "magnetic_order_without_4f_moments": "none"}, "structure": {"cell": {"a": 4.037, "b": 13.115, "c": 9.955}, "sites": [["Pr", "4c", 0, 0.2522, 0.25], ["Lu", "4a", 0, 0, 0], ["Se", "4c", 0, 0.9151, 0.25], ["Se", "8f", 0, 0.3576, 0.5615]], "relaxed_in": "r²SCANh", "starting_structure": "a measured one from the Crystallography Open Database", "before_relaxation": {"space_group": "Cmcm", "cell": {"a": 4.005, "b": 12.996, "c": 9.865}, "sites": [["Pr", "4c", 0, 0.2518, 0.25], ["Lu", "4a", 0, 0, 0], ["Se", "4c", 0, 0.9135, 0.25], ["Se", "8f", 0, 0.3562, 0.5623]]}}, "measured": ["Measured at 193 K: a = 4.005 Å, b = 12.996 Å and c = 9.865 Å (Jin et al., Inorganic Chemistry, 2007; COD 4338939). The relaxed volume is 2.6% larger. In the measured cell, the relaxed fractional coordinates put every atom within 0.03 Å of its measured place."], "notes_on_the_results": {"notes": ["Relaxed PrLuSe₃: space group Cmcm, 10 atoms in the primitive cell, 26.36 Å³ per atom, 6.97 g/cm³", "Neighbours: Pr has 8 Se (2 at 2.94, 4 at 3.11 and 2 at 3.40 Å). Lu has 6 Se (2 at 2.73 and 4 at 2.82 Å) [LuSe₆ octahedron, angles 86 to 94°]. Se1 has 2 Lu at 2.73 Å and 2 Pr at 2.94 Å. Se2 has 2 Lu at 2.82 Å (92° apart) and 3 Pr (2 at 3.11 and 1 at 3.40 Å).", "Formation energy: −2.233 eV per atom, from double hcp Pr (space group P6_3/mmc), hcp Lu (space group P6_3/mmc, ferromagnetic in the lowest state that our search found in r²SCANh, unlike the real metal) and trigonal Se (space group P3_121).", "Magnetism: no moments. Pr's 4f moment is left out, since its 4f electrons are held in the core.", "r²SCAN had relaxed the crystal to 26.36 Å³ per atom.", "Band gap (r²SCANh): 1.25 eV, indirect, from Γ to the zone-boundary point k = (0, 1, 0). The least direct gap is 1.72 eV, at a point near k = (0, 0.67, 0). On this structure r²SCAN's gap is 0.76 eV, and its least direct gap is 1.21 eV. Here k is in the reciprocal axes of the conventional cell."]}, "run_times": {"this_calculation": ["Our DFT code, r²SCAN single point, 5 runs (10 atoms): from 7 s (48 k-points) to 37 s (192 k-points) on 4 vCPUs, summing to 81 s.", "Our DFT code, r²SCAN relaxation (10 atoms, 80 k-points, 5 steps): 13 s on 4 vCPUs (AMD EPYC).", "Our DFT code, r²SCANh relaxation (10 atoms, 48 k-points, 4 steps): 12 min on 16 vCPUs (AMD EPYC).", "Our DFT code, r²SCAN single point with band energies (10 atoms, 96 k-points, bands at 99 k-points): 8 s on 16 vCPUs (AMD EPYC).", "Our DFT code, r²SCAN single point with band energies (10 atoms, 96 k-points, bands at 15 k-points): 9 s on 4 vCPUs (AMD EPYC).", "Our DFT code, r²SCANh single point (10 atoms, 81 k-points): 94 s on 16 vCPUs (Intel Xeon).", "Our DFT code, r²SCANh single point with band energies (10 atoms, 81 k-points, bands at 1 k-point): 86 s on 16 vCPUs (AMD EPYC).", "Together these used 4.1 vCPU-hours."]}}